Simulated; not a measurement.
{"formula": "Zr4AuZn5", "space_group": "C2/m", "property": "relaxed structure and formation energy", "method": {"name": "r²SCAN", "program": "dft", "known_error": "On alloys and other crystals with few anions or none in our tests, it missed measured formation enthalpies by 0.05 eV per atom and volumes by 1.5% on average. Its competing phases and elements may have used any of our builds. Put on one zero, their energies agreed within 0.13 meV per atom in nine of ten, but about one magnetic run in fifty ended in another state."}, "notes": ["The values with spin–orbit coupling rest on a further run, with no atom moved. All the others leave it out.", "The hull is built from a list of measured and predicted phases of these elements, in the same method. Most of those were relaxed by a learned potential and then loosely by DFT, which in a few left the potential's cell as it was.", "In our tests the cohesive energies of 22 transition metals missed by 0.4 eV per atom on average, and a compound carries its elements' errors in proportion.", "The states at the Fermi level are averaged over about 0.1 eV.", "A label such as Zr1 counts that element's sites, in the structure's order.", "The formation energy is relative to ω-Zr (lower in r²SCAN than its usual form), fcc Au and hcp Zn.", "Our list of phases has no other structure of this formula, so none was compared."], "values": {"formation_energy_eV_per_atom": -0.333, "energy_above_hull_meV_per_atom": 76, "cohesive_energy_eV_per_atom": 3.69, "band_gap_eV": 0.0, "states_at_fermi_level_per_eV_per_atom": 0.56, "unenhanced_sommerfeld_coefficient_mJ_per_K2_per_mol_of_atoms": 1.31, "density_g_per_cm3": 8.25, "volume_Å3_per_atom": 17.88, "magnetic_order": "none", "formation_energy_with_spin_orbit_eV_per_atom": -0.34, "band_gap_with_spin_orbit_eV": 0.0, "states_at_fermi_level_with_spin_orbit_per_eV_per_atom": 0.56, "dimensions_of_bonding": 3, "is_polar": false, "nearest_neighbours_Å": {"Zn–Zn": 2.56, "Au–Zn": 2.7, "Zr–Zn": 2.72}, "neighbours": {"Zr1": "7 Zn at 2.72 to 2.99 Å, 5 Zr (2 at 3.17, 1 at 3.24 and 2 at 3.37 Å) and 1 Au at 3.26 Å", "Zr2": "8 Zn at 2.79 to 2.98 Å, 2 Au at 3.10 Å and 3 Zr (1 at 3.24 and 2 at 3.37 Å)", "Au": "6 Zn (4 at 2.70 and 2 at 2.83 Å) and 6 Zr (4 at 3.10 and 2 at 3.26 Å)", "Zn1": "2 Au at 2.83 Å, 4 Zn at 2.84 Å and 6 Zr (4 at 2.98 and 2 at 2.99 Å)", "Zn2": "3 Zn (2 at 2.56 and 1 at 3.01 Å) and 7 Zr at 2.81 to 2.98 Å", "Zn3": "2 Au at 2.70 Å, 5 Zr at 2.72 to 2.90 Å and 3 Zn (2 at 2.84 and 1 at 3.01 Å)"}, "lowest_mixture_of_other_formulas": [{"formula": "ZrZn2", "space_group": "Fd-3m", "share_of_atoms": 0.6, "formation_energy_eV_per_atom": -0.374, "structure_is_from": "the Materials Project"}, {"formula": "ZrAu", "space_group": "P4/nmm", "share_of_atoms": 0.2, "formation_energy_eV_per_atom": -0.599, "structure_is_by_analogy": true}, {"formula": "ZrZn", "space_group": "Pm-3m", "share_of_atoms": 0.2, "formation_energy_eV_per_atom": -0.322, "structure_is_from": "the Materials Project"}], "energy_above_that_mixture_meV_per_atom": 76}, "structure": {"cell": {"a": 15.123, "b": 4.211, "c": 5.657, "beta": 96.83}, "sites": [["Zr", "4i", 0.1847, 0, 0.3617], ["Zr", "4i", 0.3886, 0, 0.2379], ["Au", "2a", 0, 0, 0], ["Zn", "2c", 0, 0, 0.5], ["Zn", "4i", 0.2377, 0, 0.8713], ["Zn", "4i", 0.4262, 0, 0.7519]], "relaxed_in": "r²SCAN", "before_relaxation": {"source": "a calculated one from the Alexandria database", "space_group": "C2/m", "cell": {"a": 15.111, "b": 4.267, "c": 5.718, "beta": 96.66}, "sites": [["Zr", "4i", 0.186, 0, 0.3659], ["Zr", "4i", 0.3884, 0, 0.2437], ["Au", "2a", 0, 0, 0], ["Zn", "2c", 0, 0, 0.5], ["Zn", "4i", 0.2369, 0, 0.8722], ["Zn", "4i", 0.425, 0, 0.7558]]}}, "notes_on_the_results": {"notes": ["DFT reaches this structure both by itself and after a learned potential has taken the relaxation's first steps. No distortion of lower symmetry was looked for, except any that an order of spins or orbitals brings, so the crystal may be unstable against one.", "No lower state came from starting with parallel or opposed spins."]}, "run_times": {"relaxation_and_ground_state": ["The learned potential PET-MAD, first guess at the structure, which DFT may not use (10 atoms): 10 s on 4 vCPUs (AMD EPYC).", "r²SCAN single point, 5 runs (10 atoms): from 13 s (200 k-points, light settings) to 26 s (64 k-points, spin-polarised) on 4 vCPUs (AMD EPYC), summing to 89 s.", "r²SCAN single point, 9 runs: from 9 s (10 atoms, 200 k-points, spin-polarised, light settings) to 40 s (20 atoms, 120 k-points, spin-polarised, light settings) on 16 vCPUs (AMD EPYC), summing to 2.8 min.", "r²SCAN relaxation, 2 runs (10 atoms): 9 s (100 k-points, 5 steps) and 22 s (240 k-points, 8 steps) on 16 vCPUs (AMD EPYC).", "r²SCAN single point with band energies (10 atoms, 288 k-points, bands at 341 k-points): 17 s on 16 vCPUs (AMD EPYC).", "r²SCAN single point with density of states (10 atoms, 135 k-points, 1,080-point k-mesh for the density of states): 13 s on 16 vCPUs (AMD EPYC).", "r²SCAN+SOC single point with density of states (10 atoms, 135 k-points, 1,080-point k-mesh for the density of states): 41 s on 16 vCPUs (AMD EPYC).", "Together these used 79 vCPU-minutes."]}}